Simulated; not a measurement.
{"formula": "K2PbF6", "space_group": "P-3m1", "property": "spin–orbit splittings at the band edges", "method": {"name": "r²SCAN with spin–orbit coupling", "program": "dft", "known_error": "In our tests on 11 semiconductors with no atom heavier than tellurium, r²SCAN's split-off energies were typically 5% under the measured ones (in Carrier and Wei, arXiv:cond-mat/0403409), while its gaps are usually too narrow, and its spin splittings have had only one test against measurement (Sakano et al., arXiv:1205.3005)."}, "notes": ["The bands, and so the gap, were made self-consistent with spin–orbit coupling, with no atom moved.", "The crystal has an inversion, which with time reversal keeps every level twofold, so no band's spins are split.", "The remaining notes are on the crystal's structure and ground state.", "The gap of a halide in r²SCAN is typically 25 to 35% too narrow, by our tests."], "structure": {"cell": {"a": 6.019, "c": 4.565}, "sites": [["K", "2d", "1/3", "2/3", 0.2906], ["Pb", "1a", 0, 0, 0], ["F", "6i", 0.1692, 0.8308, 0.7608]], "relaxed_in": "r²SCAN", "starting_structure": "a calculated one, made by putting other elements into a structure from the Materials Project or the Crystallography Open Database and relaxing it with the learned potential PET-OMat"}, "values": {"r²SCAN_gap_without_the_coupling_eV": 4.24, "r²SCAN_gap_with_the_coupling_eV": 4.25, "valence_top_at": "M", "conduction_bottom_at": "Γ", "valence_spin_splitting_meV": 0, "valence_spin_splitting_coefficient_α_eV_Å": 0, "conduction_spin_splitting_meV": 0, "conduction_spin_splitting_coefficient_α_eV_Å": 0}, "ground_state": {"method": "r²SCAN", "program": "dft", "energy_above_hull_meV_per_atom": 0, "magnetic_order": "none"}, "notes_on_the_results": {"notes": ["Without the coupling, neither edge is a threefold level that lies clear of the other bands, so no split-off energy is given."]}, "run_times": {"this_property": ["r²SCAN+SOC single point with band energies (9 atoms, 80 k-points, with a search for the band edges over many further k-points): 4 s on 16 vCPUs (Intel Xeon)."]}}